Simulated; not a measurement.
{"formula": "Rh2AuSn", "space_group": "Fm-3m", "property": "Bader charges", "method": {"name": "r²SCAN, with Bader's analysis of the density", "program": "our DFT code", "known_error": "In our tests on over 100 crystals, our DFT code's and VASP's mean charges of an element differed by 0.01 e in the median, and by about 0.3 e at most, in perchlorates, where our DFT code's match a calculation with all the electrons."}, "notes": ["A Bader charge is not an oxidation state: in a salt it's usually smaller, and in an alloy it also counts how the atoms share the space.", "Our own script averages the atoms' charges, and gives any maximum of the density on a bond between two like atoms of a non-metal or metalloid to those atoms.", "Electrons between the atoms, as in an electride, count as an atom's unless the density has a maximum there.", "The values leave out spin–orbit coupling."], "values": {"mean_charges_e": {"Rh": -0.28, "Au": -0.3, "Sn": 0.86}, "mean_basin_volumes_Å3": {"Rh": 16.0, "Au": 17.2, "Sn": 15.1}}, "structure": {"cell": {"a": 6.357}, "sites": [["Rh", "8c", 0.25, 0.25, 0.25], ["Au", "4a", 0, 0, 0], ["Sn", "4b", 0.5, 0.5, 0.5]], "relaxed_in": "r²SCAN", "starting_structure": "a calculated one from the Alexandria database"}, "ground_state": {"method": "r²SCAN", "program": "our DFT code", "energy_above_hull_meV_per_atom": 38, "magnetic_order": "none"}, "run_times": {"this_property": ["Our DFT code, r²SCAN single point with Bader charges (4 atoms, 15×15×15 k-mesh): 10 s on 4 vCPUs (AMD EPYC)."]}}